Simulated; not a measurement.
{"reaction": "[Fe(NH₃)₄(H₂O)₂]³⁺ + NH₃ ⇌ [Fe(NH₃)₅(H₂O)]³⁺ + H₂O", "what": "Binding of NH₃, to give Fe(III) with 5 × ammonia, at a net charge of +3", "ligand": {"name": "ammonia", "as_a_neutral_molecule": "NH₃", "SMILES_without_its_movable_protons,_and_with_its_donors_numbered": "[NH3:1]"}, "about": "An equilibrium in water at 25 °C and infinite dilution, of the sort that decides what wet etches, cleans and polishes dissolve and keep in solution. A complex here has one central atom, and is given in its lowest form found, with whatever number of bound waters that has. Ions and ligands are crossed to fill series, so many of these species would really precipitate, polymerise or react further, or form too slowly to be seen, and none of that is considered.", "series": ["Binding of NH₃, to give M(III) with 5 × ammonia, at a net charge of +3", "Binding of L, with a charge of 0, to give Fe(III) with 5 × L, at a net charge of +3", "Binding of NH₃, to give Fe(III) with n × ammonia, at a net charge of +3"], "method": {"solvent": "There are two models of the water, both inside a continuum. The fuller one gives each solute 12 explicit outer waters, beyond any that are bound to its centre. The other has no outer waters. The continuum has no hydrogen bonds, and hydrates small or highly charged ions too weakly, so without outer waters a reaction that neutralises charge is often too favourable by many powers of ten.", "structures": "The learned potential OrbMol-v2, with a cheap continuum and corrections from DFT, searched the number of bound waters, the donors, the protons' places, the shape and the conformation. The lowest forms were then relaxed in B3LYP-D4 by PySCF, in C-PCM water with SMD's radii, with def2-SVP on H to F, def2-TZVP on heavier atoms (less the main groups' f functions), and diffuse functions on N, chalcogens and halogens. They were ranked by their free energy in ωB97M-V, the main method, less 8 kJ/mol for each bound water, which is our estimate of its gain from outer waters. The lowest was given outer waters, as were any close second and any likely form with one or two more bound waters, which may last only among outer ones. The lowest of those was then taken, by that method and the potential's vibrations, or by DFT's own where those were in doubt. It's used in every method. The model with no outer waters uses the form from which that cluster was begun, which needn't be its own lowest. Except under its clusters, a species is described below as it is with no outer waters.", "outer_waters": "The learned potential searched about 250 arrangements of the outer waters on that form, and B3LYP-D4 relaxed the whole of the likeliest cluster in which the solute keeps its protons and ligands. Its vibrations are from one-sided differences of DFT's forces, less the potential's estimate of their anharmonic error. A solute X has the chemical potential of X(H₂O)₁₂, less that of (H₂O)₁₂ at a twelfth of the liquid's concentration. One minimum so stands for the liquid's many arrangements. Bound waters may come off as it relaxes, which leaves more than 12 outer ones, and those further ones are subtracted at water's own chemical potential. The solute's conformation isn't searched again among the waters, so it may keep an inner hydrogen bond that they would really open. A free ligand, or an ion with only water's ligands, usually has the mean of two or three independent searches. Any CCSD(T) value with outer waters is ωB97M-V's, plus what CCSD(T) changes in the reaction without them, in which each proton is for this counted as H₃O⁺ less H₂O. There is none if a species has another form among the waters.", "free_energies": "All methods share the terms for nuclear motion: a rigid rotor with B3LYP-D4's unscaled harmonic vibrations, from differences of its forces, with Grimme's free-rotor entropy for modes under about 100 cm⁻¹. Small imaginary wavenumbers, which waters' nearly free turns often give, count as real. The terms include the spin's multiplicity and the symmetry number, which for a complex and its clusters is that of its donors on the nearest ideal polyhedron, halved if it's chiral and its ligand isn't. A linear complex has the whole molecule's, if that is larger. Other forms, conformers and orbital degeneracy aren't counted. Solutes are at 1 mol/L, and water is the pure liquid.", "stand_ins": "So it searched again, with a closed-shell element standing in for the centre, for the forms of [Fe(NH₃)₄(H₂O)₂]³⁺, and for the forms of [Fe(NH₃)₅(H₂O)]³⁺. DFT relaxed both results with the real element, and the second was taken if it was clearly lower or a new form.", "energies": "Final energies are single points by PySCF, in the def2-TZVPD basis with density fitting, in SMD's continuum of water at 25 °C, with SMD18's radii for Br and I and at least 2 Å for each metal. Elements past Kr have def2's scalar-relativistic core potentials, and there is no other relativity, no spin–orbit coupling and no counterpoise correction. The second continuum is C-PCM, with 1.2 times the van der Waals radii (1.32 Å for H, and at least 2.4 Å for metals) and no surface tensions. The values in a vacuum are on the same structures. There most ions with two or more negative charges don't bind their last electrons, which only the basis holds in. Open shells are unrestricted. Several fillings of the centre's open shell were tried where its levels lie close. ", "water": "With outer waters, a water molecule's chemical potential is the step from (H₂O)₁₂ to (H₂O)₁₃, by the means of about 16 searches of each. Without them, it's that of one molecule in the continuum, at 55.34 mol/L.", "properties": "Charges, spins and Wiberg's bond orders are of ωB97M-V's orbitals in SMD, in intrinsic atomic orbitals that are built on the free atoms' Hartree–Fock orbitals. The frontier levels are that calculation's too, where the lowest empty one is often a diffuse state, and the dipole is about the centre of mass.", "tests": "Of 464 species that were searched again with twice the starts, 13 came out over 14 kJ/mol lower with outer waters, which is 2.5 powers of ten in a constant, and 13 as much higher. The largest fall was 25 kJ/mol. Of 925 searches of outer waters on ions that had several, 1 ended over 25 kJ/mol above their middle one, or the lower of two. Such a stray is left out, but wouldn't be noticed in a complex with a ligand, which nearly always has only one. In 189 reactions with no outer waters, ωB97M-V/def2-QZVPPD was 2.9 kJ/mol from the main method on average (4.2% of their free energies' mean size). In 189 reactions with no outer waters, ωB97M-V by Psi4 was 0.9 kJ/mol from the main method on average (1.3% of their free energies' mean size).", "runs": "The runs below include those on rival forms, whose warnings needn't apply to the forms that are used."}, "results": [{"model": "with 12 outer waters", "equation": "[Fe(NH₃)₄(H₂O)₂]³⁺ + NH₃ ⇌ [Fe(NH₃)₅(H₂O)]³⁺ + H₂O", "known_error": "Against 553 binding constants that were measured, or follow from measured constants, ωB97M-V's values with 12 outer waters were 2.5 powers of ten off on average (50% of their mean size), with a mean error of +1.8. The other methods' average misses were: PBE0-D3(BJ) 3.3, r²SCAN-D4 2.9, CCSD(T) 2.5 (on 131). Between like-charged cases that differ only in the ion or the ligand, the 2741 changes were off by 67% of their measured mean size, and 92% of the 1754 of a power of ten or more had the right sign. Within one oxidation state, the 2708 changes were off by 67% of their measured mean size, and 92% of the 1736 of a power of ten or more had the right sign. The check of ωB97M-V, whose marks were 2 powers of ten, 50% and 85%, was missed. For the 270 with a ligand that we class, like this one, as binding by one donor, the mean error was +0.3, with a standard deviation of 1.9. For the 19 with this ion, the mean error was +2.4, with a standard deviation of 4.2. For the 23 with this ligand, the mean error was +1.3, with a standard deviation of 1.1. Too few have this case's charges to give an error for those.", "scatter": "Independent searches of one solute's outer waters scatter by about 6 kJ/mol, which here is a standard deviation of about 1.5 in the value.", "log₁₀ K of binding": {"ωB97M-V": 3.6, "PBE0-D3(BJ)": -2.3, "r²SCAN-D4": 3.8}, "agreement": "The 3 methods differ in sign, and span 6.1, or 169% of ωB97M-V's value. They share the structures and the model of the water, whose errors aren't in that spread."}, {"model": "with no outer waters", "equation": "[Fe(NH₃)₄(H₂O)₂]³⁺ + NH₃ ⇌ [Fe(NH₃)₅(H₂O)]³⁺ + H₂O", "known_error": "Against 553 binding constants that were measured, or follow from measured constants, ωB97M-V's values with no outer waters were 9.3 powers of ten off on average (185% of their mean size), with a mean error of +9.3. The other methods' average misses were: PBE0-D3(BJ) 10.0, r²SCAN-D4 10.1, LC-ωPBE-D3(BJ) 10.4, CCSD(T) 9.1 (on 188). Between like-charged cases that differ only in the ion or the ligand, the 2741 changes were off by 121% of their measured mean size, and 93% of the 1754 of a power of ten or more had the right sign. Within one oxidation state, the 2708 changes were off by 120% of their measured mean size, and 93% of the 1736 of a power of ten or more had the right sign. The check of ωB97M-V, whose marks were 2 powers of ten, 50% and 85%, was missed. For the 270 with a ligand that we class, like this one, as binding by one donor, the mean error was +6.9, with a standard deviation of 5.1. For the 19 with this ion, the mean error was +18.2, with a standard deviation of 9.7. For the 23 with this ligand, the mean error was +3.0, with a standard deviation of 1.5. Too few have this case's charges to give an error for those.", "log₁₀ K of binding": {"ωB97M-V": 4.7, "PBE0-D3(BJ)": 0.5, "r²SCAN-D4": 6.1, "LC-ωPBE-D3(BJ)": 8.3}, "agreement": "The 4 methods agree in sign, and span 7.8, or 166% of ωB97M-V's value. They share the structures and the model of the water, whose errors aren't in that spread.", "in_another_continuum": {"ωB97M-V in C-PCM": 3.8}}], "free_energy's_parts_kJ_per_mol": {"ωB97M-V energy in a vacuum": -31.0, "ωB97M-V SMD solvation": -42.0, "B3LYP-D4 nuclear motion, with spin and symmetry": 46.3, "total with no outer waters": -26.8, "ωB97M-V change to the model with outer waters": 6.3, "total with 12 outer waters": -20.5}, "species": [{"species": "[Fe(NH₃)₄(H₂O)₂]³⁺", "spin": "sextet", "spins_tried": ["sextet", "doublet"], "ωB97M-V_⟨S²⟩": 8.754, "coordination_number": 6, "shape": "octahedral", "opposite_each_other": ["H₂O and H₂O", "NH₃ and NH₃", "NH₃ and NH₃"], "bonds_to_the_centre": [{"donor": "NH₃", "B3LYP-D4_lengths_Å": [2.131, 2.131, 2.131, 2.134], "ωB97M-V_bond_orders": [0.28, 0.28, 0.28, 0.28]}, {"donor": "H₂O", "B3LYP-D4_lengths_Å": [2.081, 2.084], "ωB97M-V_bond_orders": [0.23, 0.23]}], "ωB97M-V_charges_e": {"Fe": 1.94, "NH₃, on average": 0.19, "H₂O, on average": 0.14}, "ωB97M-V_spin_on_the_centre": 4.38, "most_positive_proton": {"on": "O", "ωB97M-V_charge_e": 0.454, "B3LYP-D4_bond_length_Å": 0.974}, "ωB97M-V_levels_eV": {"highest filled": -10.913, "lowest empty": -2.064}, "ωB97M-V_dipole_D": 1.65, "ωB97M-V_SMD_solvation_energy_kJ_per_mol": -1832.4, "B3LYP-D4_zero_point_energy_kJ_per_mol": 532.0, "symmetry_number": 8, "searched": {"relaxations by the learned potential": 1320, "constitutions ranked by DFT": 31, "forms that DFT began to relax": 37}, "other_forms": [{"form": "[Fe(NH₃)₄(H₂O)₂]³⁺", "spin": "doublet", "shape": "octahedral", "donors": {"NH₃": 4, "H₂O": 2}, "free_energy_above_it_with_no_outer_waters_kJ_per_mol": {"ωB97M-V": 16.3, "PBE0-D3(BJ)": 45.5, "r²SCAN-D4": 9.8, "LC-ωPBE-D3(BJ)": 3.0}}, {"form": "[Fe(NH₃)₄(H₂O)₂]³⁺", "spin": "doublet", "shape": "octahedral", "donors": {"NH₃": 4, "H₂O": 2}, "free_energy_above_it_with_no_outer_waters_kJ_per_mol": {"ωB97M-V": 16.8, "PBE0-D3(BJ)": 46.0, "r²SCAN-D4": 10.1, "LC-ωPBE-D3(BJ)": 3.4}}], "forms_compared_with_outer_waters": {"about": "Each is from its own search, and as DFT left it. Their free energies are by ωB97M-V and the learned potential's vibrations, and are unsure by about 10 kJ/mol. ", "forms": [{"form": "[Fe(NH₃)₄(H₂O)₂]³⁺", "spin": "sextet", "shape": "octahedral", "donors": {"NH₃": 4, "H₂O": 2}, "free_energy_kJ_per_mol": 0}, {"form": "[Fe(NH₃)₄(H₂O)₂]³⁺", "spin": "doublet", "shape": "octahedral", "donors": {"NH₃": 4, "H₂O": 2}, "free_energy_kJ_per_mol": 9}]}, "its_clusters_with_outer_waters": [{"hydrogen_bonds_given_to_the_outer_waters": 12, "hydrogen_bonds_taken_from_them": 1, "ωB97M-V_charge_on_them_e": 0.58, "B3LYP-D4_bonds_to_the_centre_Å": {"NH₃": [2.136, 2.137, 2.147, 2.15], "H₂O": [2.049, 2.065]}, "ωB97M-V_chemical_potential_less_that_with_no_outer_waters_kJ_per_mol": -30.0}]}, {"species": "NH₃", "spin": "singlet", "most_positive_proton": {"on": "N", "ωB97M-V_charge_e": 0.304, "B3LYP-D4_bond_length_Å": 1.023}, "ωB97M-V_most_negative_donor's_charge_e": -0.91, "ωB97M-V_levels_eV": {"highest filled": -10.225, "lowest empty": 1.528}, "ωB97M-V_dipole_D": 2.06, "ωB97M-V_SMD_solvation_energy_kJ_per_mol": -13.8, "B3LYP-D4_zero_point_energy_kJ_per_mol": 88.7, "symmetry_number": 3, "searched": {"relaxations by the learned potential": 88, "constitutions ranked by DFT": 1, "forms that DFT began to relax": 1}, "its_clusters_with_outer_waters": [{"hydrogen_bonds_given_to_the_outer_waters": 0, "hydrogen_bonds_taken_from_them": 1, "ωB97M-V_charge_on_them_e": -0.11, "ωB97M-V_chemical_potential_less_that_with_no_outer_waters_kJ_per_mol": 13.4}, {"hydrogen_bonds_given_to_the_outer_waters": 0, "hydrogen_bonds_taken_from_them": 1, "ωB97M-V_charge_on_them_e": -0.12, "ωB97M-V_chemical_potential_less_that_with_no_outer_waters_kJ_per_mol": 7.4}, {"hydrogen_bonds_given_to_the_outer_waters": 1, "hydrogen_bonds_taken_from_them": 1, "ωB97M-V_charge_on_them_e": -0.1, "ωB97M-V_chemical_potential_less_that_with_no_outer_waters_kJ_per_mol": 12.0}]}, {"species": "[Fe(NH₃)₅(H₂O)]³⁺", "spin": "doublet", "spins_tried": ["sextet", "doublet"], "ωB97M-V_⟨S²⟩": 0.774, "coordination_number": 6, "shape": "octahedral", "opposite_each_other": ["H₂O and NH₃", "NH₃ and NH₃", "NH₃ and NH₃"], "bonds_to_the_centre": [{"donor": "NH₃", "B3LYP-D4_lengths_Å": [1.979, 2.002, 2.004, 2.005, 2.008], "ωB97M-V_bond_orders": [0.46, 0.4, 0.4, 0.4, 0.39]}, {"donor": "H₂O", "B3LYP-D4_lengths_Å": [1.983], "ωB97M-V_bond_orders": [0.29]}], "ωB97M-V_charges_e": {"Fe": 1.4, "NH₃, on average": 0.28, "H₂O": 0.19}, "ωB97M-V_spin_on_the_centre": 1.09, "most_positive_proton": {"on": "O", "ωB97M-V_charge_e": 0.451, "B3LYP-D4_bond_length_Å": 0.973}, "ωB97M-V_levels_eV": {"highest filled": -11.533, "lowest empty": -0.816}, "ωB97M-V_dipole_D": 1.46, "ωB97M-V_SMD_solvation_energy_kJ_per_mol": -1857.4, "B3LYP-D4_zero_point_energy_kJ_per_mol": 589.6, "symmetry_number": 4, "searched": {"relaxations by the learned potential": 1320, "constitutions ranked by DFT": 22, "forms that DFT began to relax": 32}, "other_forms": [{"form": "[Fe(NH₃)₅(H₂O)]³⁺", "spin": "sextet", "shape": "octahedral", "donors": {"NH₃": 5, "H₂O": 1}, "free_energy_above_it_with_no_outer_waters_kJ_per_mol": {"ωB97M-V": -6.8, "PBE0-D3(BJ)": -35.4, "r²SCAN-D4": 1.2, "LC-ωPBE-D3(BJ)": 7.3}}], "B3LYP-D4_harmonic_wavenumbers_cm⁻¹": "36 67 76 85 106 166 190 203 238 248 256 268 274 291 304 372 422 434 463 477 483 490 694 706 721 739 761 781 787 791 801 805 829 1301 1310 1322 1327 1350 1578 1581 1582 1584 1586 1590 1592 1595 1602 1604 1623 3431 3434 3435 3435 3439 3534 3535 3536 3536 3537 3539 3541 3541 3545 3547 3723 3799", "B3LYP-D4_atoms_Å": "Fe 0.000 0.000 0.000; N 0.397 -1.046 1.660; H -0.244 -0.854 2.436; H 1.345 -0.856 2.001; H 0.350 -2.057 1.492; N -0.935 1.407 1.078; H -0.842 1.288 2.092; H -0.532 2.324 0.860; H -1.939 1.478 0.882; N -0.408 0.989 -1.696; H -0.567 0.365 -2.494; H -1.238 1.587 -1.627; H 0.374 1.600 -1.953; N 1.015 -1.319 -1.124; H 0.413 -1.914 -1.702; H 1.602 -1.950 -0.569; H 1.648 -0.839 -1.774; N -1.712 -0.977 -0.179; H -2.347 -0.546 -0.859; H -1.575 -1.945 -0.486; H -2.221 -1.022 0.710; O 1.662 1.063 0.201; H 2.424 0.906 -0.382; H 2.020 1.235 1.089", "forms_compared_with_outer_waters": {"about": "Each is from its own search, and as DFT left it. Their free energies are by ωB97M-V and the learned potential's vibrations, and are unsure by about 10 kJ/mol. ", "forms": [{"form": "[Fe(NH₃)₅(H₂O)]³⁺", "spin": "doublet", "shape": "octahedral", "donors": {"NH₃": 5, "H₂O": 1}, "free_energy_kJ_per_mol": 0}, {"form": "[Fe(NH₃)₅(H₂O)]³⁺", "spin": "sextet", "shape": "octahedral", "donors": {"NH₃": 5, "H₂O": 1}, "free_energy_kJ_per_mol": 29}]}, "its_clusters_with_outer_waters": [{"hydrogen_bonds_given_to_the_outer_waters": 10, "hydrogen_bonds_taken_from_them": 0, "ωB97M-V_charge_on_them_e": 0.46, "B3LYP-D4_bonds_to_the_centre_Å": {"NH₃": [1.983, 2.003, 2.004, 2.007, 2.007], "H₂O": [1.964]}, "ωB97M-V_chemical_potential_less_that_with_no_outer_waters_kJ_per_mol": -21.9}], "the_first_cluster's_B3LYP-D4_atoms_Å": "Fe 0.000 0.000 0.000; N -0.197 -1.189 1.605; H -1.029 -0.988 2.171; H 0.616 -1.110 2.221; H -0.263 -2.174 1.335; N -0.834 1.519 1.012; H -0.823 1.375 2.026; H -0.308 2.380 0.838; H -1.801 1.716 0.755; N 0.186 1.146 -1.634; H 0.106 0.595 -2.501; H -0.514 1.891 -1.680; H 1.104 1.598 -1.642; N 0.899 -1.490 -0.990; H 0.856 -1.362 -2.007; H 0.441 -2.388 -0.790; H 1.888 -1.576 -0.732; N -1.769 -0.563 -0.697; H -2.425 0.227 -0.791; H -1.695 -1.003 -1.618; H -2.235 -1.249 -0.088; O 1.721 0.667 0.670; H 2.538 0.165 0.407; H 1.759 0.823 1.660; O -2.854 -0.715 3.034; H -3.353 -1.021 3.807; H -3.374 0.055 2.668; O -1.566 -3.017 -3.001; H -2.530 -2.976 -3.097; H -1.409 -3.312 -2.072; O 3.785 -0.833 -0.137; H 4.336 -1.197 0.575; H 4.409 -0.410 -0.748; O -3.702 1.691 -0.673; H -3.214 2.507 -0.942; H -4.498 1.666 -1.224; O -3.102 -2.662 1.074; H -4.035 -2.778 0.842; H -3.084 -2.011 1.816; O -2.196 3.903 -1.288; H -1.475 4.014 -0.648; H -1.756 3.877 -2.152; O -0.116 -0.837 -3.829; H -0.652 -1.637 -3.608; H 0.406 -1.076 -4.608; O -1.031 -3.760 -0.386; H -0.937 -4.713 -0.240; H -1.787 -3.476 0.178; O -0.942 1.124 4.174; H -1.451 1.950 4.022; H -1.553 0.411 3.891; O 1.670 1.012 3.301; H 2.122 1.802 3.634; H 0.740 1.079 3.635; O -4.150 1.442 2.081; H -4.046 1.558 1.109; H -3.631 2.168 2.488; O -2.516 3.324 3.418; H -2.952 3.878 4.085; H -2.045 3.949 2.843"}], "run_times": ["a search by a learned potential (OrbMol-v2, with a cheap continuum), with single points by B3LYP-D4 in C-PCM water in PySCF, 6 runs (23 to 27 atoms): 142 to 260 s each on 16 vCPUs (AMD EPYC).", "relaxation of the likeliest forms by B3LYP-D4 in C-PCM water, in PySCF, 10 runs (23 to 27 atoms): 212 to 1,963 s each on 8 vCPUs (AMD EPYC, Intel Xeon).", "a search by a learned potential (OrbMol-v2, with a cheap continuum), with single points and forces by B3LYP-D4 in C-PCM water in PySCF, 4 runs (26 to 27 atoms): 201 to 381 s each on 16 vCPUs (AMD EPYC).", "a search by a learned potential (OrbMol-v2, with a cheap continuum and a closed-shell stand-in for the centre), with single points and forces by B3LYP-D4 in C-PCM water in PySCF, 2 runs (26 to 27 atoms): 219 to 293 s each on 16 vCPUs (Intel Xeon).", "a search by a learned potential (OrbMol-v2, with a cheap continuum), with single points by B3LYP-D4 in C-PCM water in PySCF, 2 runs (3 to 4 atoms): 18 to 19 s each on 8 vCPUs (AMD EPYC, Intel Xeon).", "relaxation of the likeliest forms by B3LYP-D4 in C-PCM water, in PySCF, 2 runs (3 to 4 atoms): 17 to 23 s each on 4 vCPUs (AMD EPYC).", "vibrations by B3LYP-D4 in C-PCM water, in PySCF, 2 runs (3 to 4 atoms): 5 to 7 s each on 4 vCPUs (AMD EPYC).", "def2-TZVPD single points in PySCF, in four functionals in SMD water, and in ωB97M-V also in C-PCM and a vacuum, 17 runs (3 to 26 atoms): 11 to 961 s each on 4 vCPUs (AMD EPYC).", "vibrations by B3LYP-D4 in C-PCM water, in PySCF, 5 runs (23 to 24 atoms): 505 to 916 s each on 16 vCPUs (AMD EPYC, Intel Xeon).", "a search of outer waters by a learned potential (OrbMol-v2, with a cheap continuum), 7 runs (40 to 60 atoms): 514 to 1,538 s each on 32 vCPUs (AMD EPYC, Intel Xeon).", "relaxation with outer waters by B3LYP-D4 in C-PCM water, in PySCF, 6 runs (40 to 60 atoms): 252 to 2,108 s each on 16 vCPUs (AMD EPYC, Intel Xeon).", "def2-TZVPD single points in PySCF, in three functionals in SMD water, 3 runs (59 to 60 atoms): 1,557 to 2,790 s each on 16 vCPUs (AMD EPYC, Intel Xeon).", "relaxation with outer waters by B3LYP-D4 in C-PCM water, in PySCF (59 atoms): 2,209 s on 32 vCPUs (AMD EPYC).", "def2-TZVPD single points in PySCF, in three functionals in SMD water (59 atoms): 1,790 s on 32 vCPUs (AMD EPYC).", "vibrations with outer waters by B3LYP-D4 in C-PCM water, in PySCF, 11 runs (40 to 60 atoms): 763 to 2,632 s each on 32 vCPUs (AMD EPYC, Intel Xeon).", "def2-TZVPD single points in PySCF, in three functionals in SMD water, 3 runs (40 atoms): 663 to 699 s each on 8 vCPUs (AMD EPYC)."]}